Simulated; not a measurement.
{"formula": "RbBiGeS4", "space_group": "P2_1/c", "property": "relaxed structure and ground state", "method": {"name": "r²SCAN", "program": "dft", "spin_orbit_shift_from": {"band gap": "r²SCAN+SOC", "formation energy": "r²SCAN+SOC"}, "in_general": "The crystal is relaxed with density functional theory in a plane-wave PAW code, using r²SCAN, a meta-GGA functional, with spin. DFT starts from a learned potential's guess (PET-MAD or PET-OMat) where that lies near the starting structure, and from the starting structure too where the guess goes far. A few collinear magnetic orders are tried wherever a moment survives, and the relaxation keeps the starting symmetry unless such an order lowers it. All this is at 0 K, for perfectly ordered crystals, without zero-point energy, spin–orbit coupling, a Hubbard U or long-range dispersion forces."}, "structure": {"cell": {"a": 6.658, "b": 6.904, "c": 18.065, "beta": 108.04}, "sites": [["Rb", "4e", 0.2195, 0.2458, 0.4659], ["Bi", "4e", 0.2629, 0.1862, 0.221], ["Ge", "4e", 0.2926, 0.7311, 0.841], ["S", "4e", 0.0821, 0.7407, 0.4134], ["S", "4e", 0.0914, 0.673, 0.7183], ["S", "4e", 0.4867, 0.5136, 0.1343], ["S", "4e", 0.5042, 0.0084, 0.1458]], "relaxed_in": "r²SCAN", "starting_structure": "a measured one from the Crystallography Open Database", "before_relaxation": {"space_group": "P2_1/c", "cell": {"a": 6.586, "b": 6.856, "c": 17.981, "beta": 109.07}, "sites": [["Rb", "4e", 0.2097, 0.2431, 0.4646], ["Bi", "4e", 0.2653, 0.1829, 0.2193], ["Ge", "4e", 0.2988, 0.7263, 0.8437], ["S", "4e", 0.087, 0.7398, 0.4152], ["S", "4e", 0.0954, 0.6712, 0.719], ["S", "4e", 0.4796, 0.521, 0.1309], ["S", "4e", 0.4964, 0.0103, 0.1426]]}}, "values": {"volume_Å3_per_atom": 28.2, "density_g_per_cm3": 4.17, "formation_energy_eV_per_atom": -0.759, "cohesive_energy_eV_per_atom": 3.43, "band_gap_eV": 2.26, "least_direct_gap_eV": 2.38, "formation_energy_with_spin_orbit_eV_per_atom": -0.711, "band_gap_with_spin_orbit_eV": 1.88, "magnetic_order": "none"}, "measured": ["Measured at 153 K: a = 6.586 Å, b = 6.856 Å, c = 17.981 Å and β = 109.07° (Yao et al., Inorganic Chemistry, 2002; COD 4319064). The relaxed volume is 2.9% larger. In the measured cell, the relaxed fractional coordinates put every atom within 0.09 Å of its measured place."], "notes_on_the_results": {"notes": ["Relaxed RbBiGeS₄: space group P2_1/c, 28 atoms in the primitive cell, 28.20 Å³ per atom, 4.17 g/cm³", "Neighbours: Rb has 8 S at 3.38 to 3.66 Å. Bi has 7 S at 2.70 to 3.35 Å. Ge has 4 S at 2.19 to 2.24 Å [GeS₄ tetrahedron, angles 103 to 117°]. S1 has 1 Ge at 2.20 Å, 1 Bi at 2.80 Å (Ge–S–Bi 90°) and 3 Rb (1 at 3.39, 1 at 3.59 and 1 at 3.66 Å). S2 has 1 Ge at 2.24 Å, 2 Bi at 2.72 and 3.05 Å and 1 Rb at 3.38 Å. S3 and S4 have 1 Ge at 2.19 to 2.22 Å, 2 Bi (1 at 2.70 to 2.89 and 1 at 3.29 to 3.35 Å) and 2 Rb at 3.45 to 3.64 Å. The shortest Bi–Ge distance is 3.52 Å and Rb–Ge 3.96 Å.", "Formation energy: −0.759 eV per atom, from bcc Rb (space group Im-3m), rhombohedral Bi (space group R-3m), Ge (space group Fd-3m) and orthorhombic S₈ (space group Fddd).", "Magnetism: no moments survive from a start with parallel spins.", "Band gap (r²SCAN): 2.26 eV, indirect, from a point near k = (0.26, 0.17, −0.51) to the zone-boundary point k = (0.5, 0, 0). At their nearest, the two edges' k-points lie 0.29 Å⁻¹ apart. The least direct gap is 2.38 eV, at the zone-boundary point k = (0.5, 0, 0). Here k is in the reciprocal axes of the conventional cell.", "Band gap in r²SCAN, with spin–orbit coupling: 1.88 eV, against 2.26 eV without it. With it the least direct gap is 1.99 eV.", "In r²SCAN the coupling raises the formation energy by 0.048 eV per atom, to −0.711."]}, "run_times": {"this_calculation": ["r²SCAN single point, 2 runs (28 atoms): 20 s (12 k-points, spin-polarised) and 26 s (60 k-points) on 16 vCPUs.", "r²SCAN single point (28 atoms, 8 k-points): 11 s on 4 vCPUs (AMD EPYC).", "r²SCAN relaxation (28 atoms, 12 k-points, 9 steps): 21 s on 16 vCPUs (Intel Xeon).", "r²SCAN single point with band energies, 3 runs (28 atoms, 12 k-points): from 20 s (bands at 15 k-points) to 34 s (bands at 58 k-points) on 16 vCPUs, summing to 87 s.", "r²SCAN+SOC single point with band energies, 2 runs (28 atoms, 8 k-points): 19 s (with a search for the band edges over many further k-points) and 22 s (bands at 14 k-points) on 16 vCPUs (AMD EPYC).", "Together these used 53 vCPU-minutes."]}}